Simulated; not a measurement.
{"formula": "Ti4Sb2AsP", "space_group": "P-3m1", "property": "plasma frequency and Fermi velocity", "method": {"name": "r²SCAN", "program": "The DFT code and BoltzTraP2 26.3.1", "known_error": "In our tests on 28 metals, its plasma frequencies missed the measured ones by 13% in the median and were mostly too high, most of all in the magnets Fe and FeSn, at 1.7 and 2.6 times the measured."}, "notes": ["BoltzTraP2 interpolated the bands from 481 irreducible k-points. The sums over the Fermi surface are at 300 K, without spin–orbit coupling. The plasma frequency is Drude's, unscreened. All electrons are taken to have one mean free path λ, which isn't calculated. Correlations that make electrons heavier are left out."], "structure": {"cell": {"a": 3.691, "c": 12.591}, "sites": [["Ti", "2d", "1/3", "2/3", 0.109], ["Ti", "2d", "1/3", "2/3", 0.4017], ["Sb", "2d", "1/3", "2/3", 0.7461], ["As", "1a", 0, 0, 0], ["P", "1b", 0, 0, 0.5]], "relaxed_in": "r²SCAN", "starting_structure": "a calculated one from the Open Quantum Materials Database"}, "values": {"plasma_frequency_eV": 2.01, "rms_fermi_velocity_1e5_m_per_s": 2.74, "resistivity_times_mean_free_path_1e-16_ohm_m2": 37.0, "lowest_plasma_frequency_eV": 1.58, "highest_plasma_frequency_eV": 2.19, "resistivity_times_mean_free_path_along_best_axis_1e-16_ohm_m2": 31.7, "resistivity_times_mean_free_path_along_worst_axis_1e-16_ohm_m2": 55.6}, "ground_state": {"method": "r²SCAN", "program": "dft", "energy_above_hull_meV_per_atom": 3, "magnetic_order": "none"}, "notes_on_the_results": {"notes": ["The plasma frequency is 2.19 eV in the ab plane and 1.58 along c, with a root mean square of 2.01. On their own k-mesh, these sums have 0.38 states per eV and atom at the Fermi level.", "The resistivity times λ is 31.7 × 10⁻¹⁶ Ω m² in the ab plane and 55.6 along c, with a harmonic mean of 37.0."]}, "run_times": {"this_property": ["r²SCAN single point with band energies (8 atoms, 432 k-points, bands at 77 k-points): 20 s on 4 vCPUs (AMD EPYC).", "r²SCAN single point with band energies, 4 runs (8 atoms, 432 k-points): from 9 s (bands at 182 k-points) to 12 s (bands at 320 k-points) on 16 vCPUs (AMD EPYC), summing to 44 s.", "BoltzTraP2, band interpolation and Boltzmann transport, 3 runs (8 atoms, 8 bands): from 4 s (77 irreducible k-points) to 7 s (182 irreducible k-points) on 4 vCPUs (Intel Xeon), summing to 15 s.", "Together these used 14 vCPU-minutes."]}}